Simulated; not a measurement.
{"formula": "La4BCl4", "space_group": "C2/m", "property": "electric field gradients and quadrupole couplings", "method": {"name": "r²SCAN+rVV10", "program": "dft", "known_error": "In our tests on 74 crystals, 83 quadrupole couplings of various elements lay typically 10% from the measured ones, and within 25% four times in five, though small ones can be far off."}, "notes": ["The gradients are for atoms at rest. Vzz is the tensor's principal value of largest size. A coupling is the size of eQVzz/h, for the isotope's tabulated quadrupole moment Q (Stone, IAEA, INDC(NDS)-0833, 2021). A site's number counts its element's sites in the structure's order."], "caution": "Some of these results are doubtful; see the notes after them.", "values": {"sites": {"La1": {"Vzz_1e21_V_per_m2": -8.83, "asymmetry": 0.1, "isotope": "139La", "quadrupole_coupling_size_MHz": 44.0, "highest_NQR_line_MHz": 9.41}, "La2": {"Vzz_1e21_V_per_m2": 10.8, "asymmetry": 0.61, "isotope": "139La", "quadrupole_coupling_size_MHz": 53.8, "highest_NQR_line_MHz": 11.1}, "B": {"Vzz_1e21_V_per_m2": 0.19, "asymmetry": 0.59, "isotope": "11B", "quadrupole_coupling_size_MHz": 0.187, "highest_NQR_line_MHz": 0.099}, "Cl1": {"Vzz_1e21_V_per_m2": -2.13, "asymmetry": 0.02, "Vzz_axis": "towards a neighbouring La", "isotope": "35Cl", "quadrupole_coupling_size_MHz": 4.21, "highest_NQR_line_MHz": 2.1}, "Cl2": {"Vzz_1e21_V_per_m2": 1.51, "asymmetry": 0.27, "Vzz_axis": "towards a neighbouring La", "isotope": "35Cl", "quadrupole_coupling_size_MHz": 2.99, "highest_NQR_line_MHz": 1.51}}}, "structure": {"cell": {"a": 13.286, "b": 4.1, "c": 10.333, "beta": 120.82}, "sites": [["La", "4i", 0.1857, 0, 0.2782], ["La", "4i", 0.4025, 0, 0.0778], ["B", "2a", 0, 0, 0], ["Cl", "4i", 0.1794, 0, 0.77], ["Cl", "4i", 0.4035, 0, 0.6005]], "relaxed_in": "r²SCAN+rVV10", "starting_structure": "a calculated one from the Alexandria database"}, "ground_state": {"method": "r²SCAN+rVV10", "program": "dft", "energy_above_hull_meV_per_atom": 8, "magnetic_order": "none"}, "notes_on_the_results": {"notes": ["By Löwdin's projections, Cl1's p orbital along the axis of Vzz holds 1.82 electrons, and the two across it 1.77 each on average; Cl2's p orbital along the axis of Vzz holds 1.77 electrons, and the two across it 1.81 each on average. These counts move charge from anions to cations, so they compare only between sites with like neighbours, and to about 0.03 electron. In our tests an imbalance of under 0.2 electron followed the gradient poorly.", "At La1, La2 and B, a coarser mesh of k-points may change the gradient by up to a quarter, or by 0.04 × 10²¹ V/m² where it is small."]}, "run_times": {"this_property": ["r²SCAN+rVV10 single point with electric field gradients, 2 runs (9 atoms): 32 s (1,701 k-points) and 35 s (864 k-points) on 16 vCPUs (Intel Xeon).", "r²SCAN+rVV10 single point (9 atoms, 400 k-points): 14 s on 16 vCPUs (AMD EPYC).", "Together these used 22 vCPU-minutes."]}}